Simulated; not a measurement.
{"property": "formation energy and charge levels of a defect in a 2D semiconductor or insulator", "host": "monolayer SnSe₂ (1T)", "formula": "SnSe2", "defect": "Ti on a site of Se", "symbol": "Ti_Se", "series": ["Atoms on a site of Se, in monolayer SnSe₂, with what is put in changing", "Monolayers with Ti on the site of an anion, with the host changing"], "method": "Plane-wave PAW DFT in our DFT code, on a free-standing monolayer that repeats only in its plane, with no symmetry and no vibrations. r²SCAN+rVV10 made 124 rough relaxations in a cell of 36 sites at one k-point, from different sites, remade bonds, random moves and net spins, and from the lowest neutral shapes among 120 relaxations in a learned potential. The search had no starts from the learned potential PET-MAD. In 3,051 other cases its starts gave a neutral form over 0.1 eV (4% of a typical gap) below the other first starts' in 1.0%, and such a form of another defect in 2.4%. That test covered only neutral states. r²SCAN+rVV10 relaxed the lowest few at each charge in the main cell of 108 sites at Γ, and HSE06, which has no dispersion here, relaxed the lowest few of those, and each charge's shape at the next. r²SCAN+rVV10 also tried HSE06's lowest. rev-vdW-DF2 relaxed only r²SCAN+rVV10's lowest, or failing that HSE06's. Each of these three functionals has its own lattice, which is held. Forces were brought under 0.025 eV/Å. The charges from −2 to +2 were tried. The screened hybrid is a single point on HSE06's structure. It is r²SCAN with a share of exact exchange that follows the sheet's calculated screening, from 10% at short range to 100% at long range. Spin–orbit coupling is only in the values that name it, which are single points with any moment along the normal. Each listed charge's lowest state in the main cell was tested by our DFT code's search for lower electronic states. A charged cell is corrected to a lone defect by our own form of the dielectric-slab correction (after Komsa and others, Phys. Rev. X 4, 031044), with r²SCAN+rVV10's static polarisabilities and the far atoms' potentials.", "lab_check_and_known_error": "This kind missed its lab check for levels, sites and ionisation energies, and passed it for the type of doping. The levels were measured by tunnelling in Mo and W dichalcogenides on substrates, while these sheets are free, and are themselves uncertain by 0.1 to 0.35 eV. With spin–orbit shifts added, HSE06's one-electron levels missed 21 measured depths by 0.30 eV on average (14% of the gap, against a mark of 10%), mostly by being shallower, and ordered 87% of clearly different pairs rightly. Its charge transition levels missed 12 by 0.29 eV (15%), the screened hybrid's by 0.27 (14%), and both ordered only 55% rightly. HSE06 had the measured type of doping in 24 of 26 cases, and the site, shape or spin in 10 of 14, some of them measured on thicker crystals, and two hosts' ionisation energies missed by 3% on average. Before doubtful measurements were set aside those were 25 of 29, 10 of 15 and, for three hosts, 6%. No formation energy was checked against a measurement. In r²SCAN+rVV10, and mostly in Mo and W dichalcogenides, a cell about twice as large moved formation energies and levels by 0.02 eV on average (under 1% of the mean energy or gap), though a shallow carrier's can move by 0.2. In that functional VASP repeated 49 formation energies to 0.02 eV on average (0.7% of their mean size), and 99 levels to under 0.01 eV (0.3% of the gap). In 59 cases from across this kind, a search with three times the starts found an HSE06 state that was over 0.1 eV lower (4% of a typical gap) at 10 of 195 charges, by up to 0.85 eV, though at none in a Mo or W dichalcogenide.", "definitions": "A defect counts as named while its guests stay near their sites and no other atom leaves its own by most of a bond. Other defects of the same atoms, such as swaps, weren't searched in full. Charge transition levels are thermodynamic, between the lowest shapes and spins found at each charge, and include the weakly screened energy of charging a sheet in vacuum. Of the band gaps, only the screened hybrid's and G₀W₀'s have that energy too, so a level just beyond another method's edge (a negative depth) can be inside a free sheet's gap. The screened hybrid's depths can be a few tenths of an eV too large, as its gap is mostly wider than G₀W₀'s and lacks spin–orbit coupling. A substrate or a dielectric would narrow the gap, and make donors and acceptors shallower. A carrier spreads over the cell if its mean weight on the outer half of the atoms is over 60% of that on all. A charge that is only such a carrier isn't counted, and a method that doesn't hold a charge has no value for its levels. A defect that is positive at mid-gap acts as a donor, and one that is negative as an acceptor, while a neutral one may still be a deep trap. There two charges are given where a level lies within 0.1 eV, and a neutral defect's spread carrier counts as given up. The screening length is 2π times the in-plane polarisability. One-electron levels are Kohn–Sham eigenvalues above that method's valence band, aligned by the far atoms with no charge correction. They're among the ten bands on either side of the last filled one, less those that spread over the cell. Without spin or spin–orbit coupling each holds two electrons. HSE06's solid reservoirs have r²SCAN+rVV10's cells, which are scaled to its own minimum unless they hold layers, chains or molecules. In a limit that is rich in one of the host's elements, the monolayer sets the other's, and no further compound is considered. A method in which the monolayer is unstable against its elements has no such limits. Heights count from the bent sheet, and nearest atoms are in Å from the defect's middle, with z along the normal. Moments are Hirshfeld's. A small v is a vacancy.", "notes": ["In HSE06 and r²SCAN+rVV10 neutral Ti_Se is metastable, since the same atoms are lower as another defect, which is described at the end. No barrier between them was calculated, and no other neutral value is of that form.", "Ti_Se(+1) is counted, in r²SCAN+rVV10 and the runs that start from it, with another shape. There: One Se lies 0.19 Å beyond the sheet's outer plane of atoms, bridging two atoms, with 1 Ti at 2.50 Å and 2 Sn at 2.60 and 3.01 Å. One Ti lies 0.39 Å beyond the sheet's outer plane of atoms, in a hollow, with 3 Se at 2.36, 2.45 and 2.50 Å and 1 Sn at 2.71 Å. A site of Se is empty, and around it Sn–Sn is 3.73, 3.82 and 3.87 Å, against 3.82 Å in the perfect sheet. A site of Se is empty, and around it Sn–Sn is 3.95, 4.08 and 4.16 Å, against 3.82 Å in the perfect sheet. Those two sites are 3.81 Å apart, in one plane of atoms. Of the host's atoms, these have drawn apart: Se–Sn from 2.71 to 3.26 Å and Se–Sn from 2.71 to 3.51 Å. The sheet bends by 0.3 Å across the cell.", "Ti_Se(0) has another spin within 0.05 eV in HSE06, so its spin is undecided.", "Ti_Se(0) ended with other moments in r²SCAN+rVV10 with spin–orbit coupling than it started with.", "At the charge +1 the atoms ended as another defect than HSE06's, or didn't settle, in rev-vdW-DF2, so those values are left out.", "At the charge 0 the atoms ended as another defect than HSE06's, or didn't settle, in rev-vdW-DF2, so those values are left out.", "At the charge -2, HSE06 didn't hold a further electron at the defect.", "The charge +3 wasn't tried, and may be stable too.", "In HSE06 the charge +2 is stable over less than 0.15 eV, which is within the method's error."], "host_values": {"lattice_constants_Å": {"HSE06": [3.823], "r²SCAN+rVV10": [3.815], "rev-vdW-DF2": [3.848]}, "bonds_in_HSE06_Å": {"Sn–Se": [2.7]}, "band_gap_eV": {"HSE06": 1.52, "screened hybrid": 2.36, "r²SCAN+rVV10": 1.1, "rev-vdW-DF2": 0.71, "r²SCAN+rVV10 with spin–orbit coupling": 1.08, "G₀W₀ from r²SCAN, on HSE06's structure": 2.19}, "valence_band_from_the_vacuum_eV": {"HSE06": -6.58, "screened hybrid": -7.05, "r²SCAN+rVV10": -6.34, "rev-vdW-DF2": -6.17, "r²SCAN+rVV10 with spin–orbit coupling": -6.29}, "static_screening_length_in_r²SCAN+rVV10_Å": 57.8, "carriers_trapped_by_the_perfect_sheet": {"about": "In the same cells and methods, the sheet with no defect was searched for a pair of holes or of electrons that traps itself, from joined atoms and broken bonds, and in HSE06 for a single carrier, from a few distortions. A positive depth means that they are lower trapped than in the band, and a negative one that the state is metastable. No barrier to trapping was calculated, and none of this was checked against a measurement.", "states": [{"carriers": "two holes", "structure_in_HSE06": "Of the host's atoms, these have drawn together: Se–Se from 3.82 to 2.39 Å. Of the host's atoms, these have drawn apart: Se–Sn from 2.70 to 3.85 Å (×2). The sheet bends by 0.2 Å across the cell.", "transition": "(+2/0)", "above_the_valence_band_eV": {"HSE06": -0.08, "screened hybrid": 0.24, "r²SCAN+rVV10": -0.44}}]}, "formation_energy_eV_per_formula_unit": {"HSE06": -1.22, "r²SCAN+rVV10": -1.11, "rev-vdW-DF2": -0.81}}, "formation_energy_when_neutral_eV": {"caution": "Some of these results are doubtful; see the notes after them.", "from hcp Ti and solid Se (P3_121)": {"HSE06": 0.93, "r²SCAN+rVV10": 1.42}, "on the two limits": "They are lower bounds, since a guest's own compounds with the host's elements may form first, which can raise them by several eV.", "Sn-rich, with Ti from hcp Ti": {"HSE06": 0.32, "r²SCAN+rVV10": 0.87}, "Se-rich, with Ti from hcp Ti": {"HSE06": 0.93, "r²SCAN+rVV10": 1.42}, "notes_on_the_results": {"caution": ["The defect overlaps its images, so this value depends on the cell's size. In r²SCAN+rVV10 it moves by +0.13 eV from Γ to the zone's boundary. At the charge 0 the same atoms were 2.3 eV lower as another defect, in HSE06, which isn't counted."]}}, "charge_with_the_Fermi_level_at_mid_gap": {"HSE06": "+1", "screened hybrid": "+1", "r²SCAN+rVV10": "+1"}, "charges_stable_within_the_gap": {"HSE06": [2, 1, 0], "screened hybrid": [2, 1, 0, -1]}, "charge_transition_levels": [{"transition": "(+2/+1)", "caution": "Some of these results are doubtful; see the notes after them.", "from_the_vacuum_eV": {"HSE06": -6.49, "screened hybrid": -6.48, "r²SCAN+rVV10": -6.41, "r²SCAN+rVV10 with spin–orbit coupling": -6.4}, "above_the_valence_band_eV": {"HSE06": 0.09, "screened hybrid": 0.57, "r²SCAN+rVV10": -0.07, "r²SCAN+rVV10 with spin–orbit coupling": -0.1}, "below_the_conduction_band_eV": {"HSE06": 1.43, "screened hybrid": 1.79, "r²SCAN+rVV10": 1.18, "r²SCAN+rVV10 with spin–orbit coupling": 1.18}, "notes_on_the_results": {"caution": ["In HSE06 the perfect sheet's own level for trapped holes is deeper than this one or within 0.2 eV of it, so in this step the defect holds them little better, if at all. At the charge +1, r²SCAN+rVV10 has another shape or spin than HSE06, and rev-vdW-DF2 starts from that. At the charge +2 the same atoms were 1.1 eV lower as another defect, in r²SCAN+rVV10's rough search, which isn't counted."]}}, {"transition": "(+1/0)", "caution": "Some of these results are doubtful; see the notes after them.", "from_the_vacuum_eV": {"HSE06": -5.5, "screened hybrid": -5.58, "r²SCAN+rVV10": -5.49, "r²SCAN+rVV10 with spin–orbit coupling": -5.56}, "above_the_valence_band_eV": {"HSE06": 1.08, "screened hybrid": 1.46, "r²SCAN+rVV10": 0.85, "r²SCAN+rVV10 with spin–orbit coupling": 0.74}, "below_the_conduction_band_eV": {"HSE06": 0.44, "screened hybrid": 0.9, "r²SCAN+rVV10": 0.26, "r²SCAN+rVV10 with spin–orbit coupling": 0.34}, "notes_on_the_results": {"caution": ["At the charge +1, r²SCAN+rVV10 has another shape or spin than HSE06, and rev-vdW-DF2 starts from that. At the charge 0 the same atoms were 2.3 eV lower as another defect, in HSE06, which isn't counted."]}}, {"transition": "(0/-1)", "caution": "Some of these results are doubtful; see the notes after them.", "from_the_vacuum_eV": {"HSE06": -4.75, "screened hybrid": -4.88, "r²SCAN+rVV10": -4.98, "r²SCAN+rVV10 with spin–orbit coupling": -4.89}, "above_the_valence_band_eV": {"HSE06": 1.82, "screened hybrid": 2.17, "r²SCAN+rVV10": 1.36, "r²SCAN+rVV10 with spin–orbit coupling": 1.4}, "below_the_conduction_band_eV": {"HSE06": -0.3, "screened hybrid": 0.19, "r²SCAN+rVV10": -0.26, "r²SCAN+rVV10 with spin–orbit coupling": -0.32}, "notes_on_the_results": {"caution": ["At the charge 0 the same atoms were 2.3 eV lower as another defect, in HSE06, which isn't counted. At the charge -1 the same atoms were 0.6 eV lower as another defect, in HSE06, which isn't counted."]}}], "agreement_of_the_methods": "HSE06 and r²SCAN+rVV10 agree on the sign of the formation energy from the elements, and span 0.49 eV, or 35% of the largest. HSE06, screened hybrid and r²SCAN+rVV10 agree on its charge at mid-gap. From the vacuum, the 3 functionals' (+2/+1) levels span 0.08 eV, or 5% of HSE06's gap. From the vacuum, the 3 functionals' (+1/0) levels span 0.09 eV, or 6% of HSE06's gap. From the vacuum, the 3 functionals' (0/-1) levels span 0.23 eV, or 15% of HSE06's gap.", "states": [{"charge": 2, "method": "HSE06", "net_spin_μB": 0, "structure": "One Se lies 0.08 Å outwards and 1.35 Å sideways from a site of Se, with 2 Sn at 2.60 and 2.78 Å and 1 Ti at 2.66 Å. From it, that site's other neighbours are 1 Sn at 4.21 Å. One Ti lies 0.34 Å beyond the sheet's outer plane of atoms, with 3 Se at 2.34, 2.36 and 2.66 Å and 1 Sn at 2.70 Å. A site of Se is empty, and around it Sn–Sn is 3.79, 3.90 and 3.98 Å, against 3.82 Å in the perfect sheet. Those two sites are 3.82 Å apart, in one plane of atoms. Of the host's atoms, these have drawn apart: Se–Sn from 2.70 to 3.17 Å, Se–Sn from 2.70 to 3.31 Å and Se–Sn from 2.70 to 3.54 Å. The sheet bends by 0.3 Å across the cell.", "Bader_charges_e": ["Se -0.81", "Ti +1.49"], "one_electron_levels_in_the_gap_eV": {"HSE06": ["0.32: filled, 70% on Se, 25% on Sn, 5% on Ti", "1.40: empty, 61% on Se, 29% on Sn, 11% on Ti"], "r²SCAN+rVV10 with spin–orbit coupling": ["0.26 (×2): filled", "0.87 (×2): empty"]}, "charge_correction_eV": 2.27, "nearest_atoms": ["Se 0.82 0.27 1.40", "Ti -1.30 -1.31 1.69", "Se -3.34 -2.46 1.63", "Sn -3.46 1.49 0.39", "Se 0.26 -3.07 1.57", "Sn 0.29 1.82 -0.62", "Sn -1.72 -1.60 -0.96", "Sn 1.99 -1.69 -0.19", "Sn 4.32 1.79 -0.38", "Se 0.30 3.78 1.31", "Se 3.87 -2.66 1.48", "Se 0.38 -0.58 -2.13", "Se 5.87 0.62 1.44", "Se 4.02 3.76 1.35", "Se 3.97 -0.52 -1.59", "Se -3.47 3.94 1.69", "Se -1.75 2.78 -1.72", "Se -5.66 0.40 1.74", "Se 2.31 2.80 -1.86"], "next_states_found": [{"higher_by_eV": {"HSE06": 0.01}, "net_spin_μB": 0, "structure": "One Se lies 1.12 Å from the sheet's middle plane, in a hollow, with 2 Sn at 2.64 and 2.68 Å and 1 Ti at 2.67 Å. One Sn lies 1.28 Å along the normal and 0.15 Å sideways from a site of Sn, with 4 Se at 2.51, 2.54 (×2) and 2.64 Å. From it, that site's other neighbours are 1 Se at 3.77 Å. One Ti lies 0.09 Å beyond the sheet's outer plane of atoms, bridging two atoms, with 3 Se at 2.32, 2.40 and 2.67 Å and 2 Sn at 2.72 and 3.47 Å. A site of Se is empty, and around it Sn–Sn is 3.81 Å, against 3.82 Å in the perfect sheet. A site of Se is empty, and around it Sn–Sn is 4.21 Å, against 3.82 Å in the perfect sheet. Of the host's atoms, these have drawn apart: Se–Sn from 2.70 to 3.17 Å, Se–Sn from 2.70 to 3.25 Å, Se–Sn from 2.70 to 3.27 Å, Se–Sn from 2.70 to 3.80 Å and Se–Sn from 2.70 to 3.97 Å. The sheet bends by 0.4 Å across the cell."}, {"higher_by_eV": {"HSE06": 0.07}, "net_spin_μB": 2, "structure": "One Se lies 1.20 Å from the sheet's middle plane, in a hollow, with 1 Ti at 2.63 Å and 2 Sn at 2.63 and 2.71 Å. One Sn lies 1.17 Å along the normal and 0.24 Å sideways from a site of Sn, with 4 Se at 2.53 (×3) and 2.63 Å. From it, that site's other neighbours are 1 Se at 3.71 Å. One Ti lies 0.21 Å beyond the sheet's outer plane of atoms, in a hollow, with 3 Se at 2.43, 2.49 and 2.63 Å and 1 Sn at 2.76 Å. A site of Se is empty, and around it Sn–Sn is 3.93 Å, against 3.82 Å in the perfect sheet. A site of Se is empty, and around it Sn–Sn is 4.26 Å, against 3.82 Å in the perfect sheet. Of the host's atoms, these have drawn apart: Se–Sn from 2.70 to 3.37 Å, Se–Sn from 2.70 to 3.87 Å and Se–Sn from 2.70 to 4.08 Å. The sheet bends by 0.4 Å across the cell."}]}, {"charge": 1, "method": "HSE06", "net_spin_μB": 1, "structure": "One Se lies 1.12 Å from the sheet's middle plane, in a hollow, with 2 Sn at 2.62 and 2.69 Å and 1 Ti at 2.63 Å. One Sn lies 1.27 Å along the normal and 0.18 Å sideways from a site of Sn, with 4 Se at 2.51, 2.54 (×2) and 2.62 Å. From it, that site's other neighbours are 1 Se at 3.79 Å. One Ti lies 0.05 Å beyond the sheet's outer plane of atoms, in a hollow, with 3 Se at 2.48, 2.51 and 2.63 Å and 2 Sn at 2.75 and 3.38 Å. A site of Se is empty, and around it Sn–Sn is 3.82 Å, against 3.82 Å in the perfect sheet. A site of Se is empty, and around it Sn–Sn is 4.25 Å, against 3.82 Å in the perfect sheet. Of the host's atoms, these have drawn apart: Se–Sn from 2.70 to 3.17 Å, Se–Sn from 2.70 to 3.39 Å, Se–Sn from 2.70 to 3.84 Å and Se–Sn from 2.70 to 4.08 Å. The sheet bends by 0.4 Å across the cell.", "largest_moments_μB": ["Ti 0.96"], "Bader_charges_e": ["Se -0.79", "Sn +1.30", "Ti +1.43"], "one_electron_levels_in_the_gap_eV": {"HSE06": ["0.16: up, filled, 62% on Se, 28% on Ti, 10% on Sn", "0.30: up, filled, 70% on Se, 20% on Sn, 10% on Ti", "0.04: down, filled, 87% on Se, 10% on Sn", "0.29: down, filled, 73% on Se, 22% on Sn, 5% on Ti"], "r²SCAN+rVV10 with spin–orbit coupling": ["0.33 (×2): filled", "0.51: filled", "0.86: empty"]}, "charge_correction_eV": 0.59, "nearest_atoms": ["Se 0.67 0.02 0.83", "Sn 0.31 1.10 -1.54", "Ti -1.47 -1.45 1.27", "Sn -3.43 1.07 0.17", "Se 0.14 -3.30 1.66", "Se -1.74 2.52 -1.84", "Se -3.47 -2.97 1.29", "Se 0.07 -0.94 -3.02", "Se 2.37 2.51 -1.99", "Se 0.32 3.48 1.41", "Sn 2.12 -2.17 0.29", "Sn -1.71 -1.94 -1.42", "Sn 4.29 1.42 -0.40", "Se 3.85 -0.94 -1.42", "Se 4.02 3.33 1.35", "Se -3.46 3.44 1.62", "Se 5.92 0.27 1.45", "Sn -1.60 4.55 0.03", "Se 4.08 -3.08 1.73", "Sn 2.08 4.65 -0.06", "Se -5.61 0.02 1.57"], "next_states_found": [{"higher_by_eV": {"HSE06": 0.08}, "net_spin_μB": 1, "structure": "One Se lies 0.08 Å beyond the sheet's outer plane of atoms, in a hollow, with 2 Sn at 2.58 and 2.79 Å and 1 Ti at 2.66 Å. One Ti lies 0.28 Å beyond the sheet's outer plane of atoms, in a hollow, with 3 Se at 2.46, 2.52 and 2.66 Å and 2 Sn at 2.72 and 3.55 Å. A site of Se is empty, and around it Sn–Sn is 3.76, 3.90 and 3.94 Å, against 3.82 Å in the perfect sheet. A site of Se is empty, and around it Sn–Sn is 3.90, 4.04 and 4.23 Å, against 3.82 Å in the perfect sheet. Those two sites are 3.82 Å apart, in one plane of atoms. Of the host's atoms, these have drawn apart: Se–Sn from 2.70 to 3.28 Å and Se–Sn from 2.70 to 3.49 Å. The sheet bends by 0.3 Å across the cell."}]}, {"charge": 0, "method": "HSE06", "net_spin_μB": 2, "structure": "One Se lies 0.18 Å beyond the sheet's outer plane of atoms, bridging two atoms, with 1 Ti at 2.57 Å and 2 Sn at 2.58 and 2.98 Å. One Ti lies 0.36 Å beyond the sheet's outer plane of atoms, in a hollow, with 3 Se at 2.47, 2.51 and 2.57 Å and 1 Sn at 2.71 Å. A site of Se is empty, and around it Sn–Sn is 3.75, 3.81 and 3.83 Å, against 3.82 Å in the perfect sheet. A site of Se is empty, and around it Sn–Sn is 3.92, 4.11 and 4.23 Å, against 3.82 Å in the perfect sheet. Those two sites are 3.83 Å apart, in one plane of atoms. Of the host's atoms, these have drawn apart: Se–Sn from 2.70 to 3.35 Å and Se–Sn from 2.70 to 3.77 Å. The sheet bends by 0.3 Å across the cell.", "largest_moments_μB": ["Ti 1.12", "Sn 0.20", "Se 0.12", "Se 0.09", "Se 0.09", "Se 0.08", "Se 0.08"], "Bader_charges_e": ["Se -0.85", "Ti +1.43"], "one_electron_levels_in_the_gap_eV": {"HSE06": ["0.13: up, filled, 47% on Se, 46% on Ti, 8% on Sn", "0.54: up, filled, 63% on Se, 25% on Sn, 12% on Ti", "0.83: up, filled, 63% on Se, 27% on Sn, 10% on Ti", "0.04: down, filled, 87% on Se, 10% on Sn", "0.10: down, filled, 73% on Se, 16% on Sn, 10% on Ti", "0.48: down, filled, 69% on Se, 28% on Sn", "1.41: down, empty, 65% on Se, 31% on Sn"], "r²SCAN+rVV10 with spin–orbit coupling": ["0.27 (×2): filled", "0.75: filled", "0.84: filled"]}, "nearest_atoms": ["Se 0.58 0.33 1.52", "Ti -1.31 -1.40 1.74", "Sn -3.37 1.52 0.28", "Se 0.45 -3.13 1.79", "Se -3.45 -2.70 1.60", "Sn 0.34 1.71 -0.64", "Sn -1.60 -1.55 -0.95", "Sn 2.09 -1.74 -0.01", "Sn 4.44 1.77 -0.36", "Se 0.41 3.82 1.31", "Se 4.15 3.76 1.36", "Se 6.03 0.62 1.47", "Se 4.13 -0.53 -1.54", "Se 4.17 -2.74 1.58", "Se 0.47 -0.52 -2.17", "Se -3.37 3.98 1.65", "Se -5.56 0.41 1.70", "Se 2.40 2.77 -1.80", "Se -1.60 2.85 -1.77"], "next_states_found": [{"higher_by_eV": {"HSE06": 0.04}, "net_spin_μB": 0, "structure": "One Se lies 0.19 Å beyond the sheet's outer plane of atoms, bridging two atoms, with 1 Ti at 2.57 Å and 2 Sn at 2.58 and 3.00 Å. One Ti lies 0.35 Å beyond the sheet's outer plane of atoms, in a hollow, with 3 Se at 2.46, 2.50 and 2.57 Å and 1 Sn at 2.71 Å. A site of Se is empty, and around it Sn–Sn is 3.75, 3.80 and 3.83 Å, against 3.82 Å in the perfect sheet. A site of Se is empty, and around it Sn–Sn is 3.92, 4.11 and 4.23 Å, against 3.82 Å in the perfect sheet. Those two sites are 3.82 Å apart, in one plane of atoms. Of the host's atoms, these have drawn apart: Se–Sn from 2.70 to 3.36 Å and Se–Sn from 2.70 to 3.81 Å. The sheet bends by 0.3 Å across the cell. Its moments are opposed (a broken-symmetry state), so this isn't a true gap between multiplets."}, {"higher_by_eV": {"HSE06": 0.44}, "net_spin_μB": 0, "structure": "One Ti lies 1.56 Å from the sheet's middle plane, with 2 Se at 2.38 Å and 3 Sn at 2.66 and 3.21 (×2) Å. A site of Se is empty, and around it Sn–Sn is 3.52 and 3.79 (×2) Å, against 3.82 Å in the perfect sheet. Of the host's atoms, these have drawn apart: Se–Sn from 2.70 to 3.31 Å and Se–Sn from 2.70 to 3.32 Å. The sheet bends by 0.4 Å across the cell."}]}, {"charge": -1, "method": "HSE06", "net_spin_μB": 1, "structure": "One Ti lies 1.56 Å from the sheet's middle plane, in a hollow, with 2 Se at 2.50 Å and 3 Sn at 2.69 and 3.24 (×2) Å. A site of Se is empty, and around it Sn–Sn is 3.52 and 3.79 (×2) Å, against 3.82 Å in the perfect sheet. Of the host's atoms, these have drawn apart: Se–Sn from 2.70 to 3.39 Å (×2). The sheet bends by 0.3 Å across the cell.", "largest_moments_μB": ["Ti 1.06"], "Bader_charges_e": ["Ti +1.31"], "one_electron_levels_in_the_gap_eV": {"HSE06": ["0.05: up, filled, 89% on Se, 9% on Sn", "0.20: up, filled, 69% on Se, 16% on Ti, 14% on Sn", "0.40: up, filled, 51% on Se, 36% on Ti, 13% on Sn", "0.62: up, filled, 69% on Se, 24% on Sn, 7% on Ti", "0.16: down, filled, 64% on Se, 20% on Sn, 16% on Ti", "0.35: down, filled, 64% on Se, 23% on Sn, 13% on Ti", "0.64: down, filled, 70% on Se, 25% on Sn, 5% on Ti"], "r²SCAN+rVV10 with spin–orbit coupling": ["0.09: filled", "0.16: filled", "0.25: filled", "0.55 (×2): filled", "0.79: filled"]}, "charge_correction_eV": 0.51, "nearest_atoms": ["Ti 0.62 0.36 1.28", "Se 3.00 -0.41 1.33", "Se 1.14 2.80 1.33", "Sn -0.59 -2.37 0.02", "Sn -2.35 0.68 0.02", "Sn 1.19 0.69 -1.32", "Se -2.51 -3.63 1.64", "Se -4.40 -0.36 1.64", "Se -2.64 -1.52 -1.65", "Se -2.50 3.19 1.52", "Se 1.51 -3.75 1.52", "Se 1.48 -1.71 -2.22", "Se -0.74 2.14 -2.22", "Sn 3.13 -2.62 -0.26"], "next_states_found": [{"higher_by_eV": {"HSE06": 0.4}, "net_spin_μB": 3, "structure": "One Ti lies 0.18 Å beyond the sheet's outer plane of atoms, with 2 Se at 2.46 Å and 2 Sn at 2.68 and 3.42 Å. A site of Se is empty, and around it Sn–Sn is 3.71, 3.73 and 3.88 Å, against 3.82 Å in the perfect sheet. Of the host's atoms, these have drawn apart: Se–Sn from 2.70 to 3.47 Å and Se–Sn from 2.70 to 3.54 Å. The sheet bends by 0.3 Å across the cell."}]}], "lowest_neutral_shapes_of_the_search": [{"method": "r²SCAN+rVV10, roughly, in the small cell", "above_the_lowest_eV": 0.0, "net_spin_μB": 2, "structure": "One Se lies 0.17 Å beyond the sheet's outer plane of atoms, with 1 Ti at 2.57 Å and 2 Sn at 2.61 and 2.84 Å. One Ti lies 0.25 Å beyond the sheet's outer plane of atoms, in a hollow, with 3 Se at 2.43, 2.54 and 2.57 Å and 2 Sn at 2.70 and 3.50 Å. A site of Se is empty, and around it Sn–Sn is 3.70 and 3.83 (×2) Å, against 3.82 Å in the perfect sheet. A site of Se is empty, and around it Sn–Sn is 3.89, 4.05 and 4.15 Å, against 3.82 Å in the perfect sheet. Those two sites are 3.82 Å apart, in one plane of atoms. Of the host's atoms, these have drawn apart: Se–Sn from 2.71 to 3.42 Å and Se–Sn from 2.71 to 3.58 Å. The sheet bends by 0.2 Å across the cell."}, {"method": "r²SCAN+rVV10, roughly, in the small cell", "above_the_lowest_eV": 0.06, "net_spin_μB": 0, "structure": "One Ti lies 0.06 Å beyond the sheet's outer plane of atoms, with 2 Se at 2.38 and 2.40 Å and 3 Sn at 2.67 and 3.21 (×2) Å. A site of Se is empty, and around it Sn–Sn is 3.49, 3.68 and 3.73 Å, against 3.82 Å in the perfect sheet. Of the host's atoms, these have drawn apart: Se–Sn from 2.71 to 3.32 Å and Se–Sn from 2.71 to 3.34 Å. The sheet bends by 0.2 Å across the cell."}, {"method": "r²SCAN+rVV10, roughly, in the small cell", "above_the_lowest_eV": 0.29, "net_spin_μB": 2, "structure": "One Ti lies 0.16 Å beyond the sheet's outer plane of atoms, with 2 Se at 2.45 and 2.47 Å and 2 Sn at 2.69 and 3.27 Å. A site of Se is empty, and around it Sn–Sn is 3.64, 3.69 and 3.79 Å, against 3.82 Å in the perfect sheet. Of the host's atoms, these have drawn apart: Se–Sn from 2.71 to 3.34 Å and Se–Sn from 2.71 to 3.37 Å. The sheet bends by 0.2 Å across the cell."}, {"method": "r²SCAN+rVV10, roughly, in the small cell", "above_the_lowest_eV": 0.33, "net_spin_μB": 2, "structure": "One Ti lies 0.31 Å beyond the sheet's outer plane of atoms, in a hollow, with 2 Se at 2.50 Å and 2 Sn at 2.68 and 3.35 Å. A site of Se is empty, and around it Sn–Sn is 3.63 and 3.94 (×2) Å, against 3.82 Å in the perfect sheet. Of the host's atoms, these have drawn apart: Se–Sn from 2.71 to 3.39 Å and Se–Sn from 2.71 to 3.45 Å. The sheet bends by 0.2 Å across the cell."}], "the_same_neutral_atoms_as_another_defect": {"lower_by_eV": {"HSE06": 2.26, "r²SCAN+rVV10": 2.51}, "method": "HSE06", "net_spin_μB": 0, "structure": "One Ti lies 1.29 Å from the sheet's middle plane, in line with a site of Se on the sheet's far side along the normal, with 3 Se at 2.44 Å and 3 Sn at 2.77 Å. A site of Se is empty, and around it Sn–Sn is 3.98 Å, against 3.82 Å in the perfect sheet. Of the host's atoms, these have drawn apart: Se–Sn from 2.70 to 3.18 Å (×3) and Se–Sn from 2.70 to 3.19 Å (×3)."}, "run_times": ["r²SCAN+rVV10 single point in our DFT code (36 atoms): 18 s on 4 vCPUs (AMD EPYC).", "r²SCAN+rVV10 rough relaxations of the search, up to eight in turn, in our DFT code, 27 runs (36 atoms): 202 to 3,146 s each on 4 vCPUs (AMD EPYC 9755).", "relaxations with a learned potential, and not DFT (36 atoms): 15 s on one shared H100.", "r²SCAN+rVV10 single point in our DFT code, 6 runs (108 atoms): 45 to 285 s each on 16 vCPUs (AMD EPYC, AMD EPYC 9755).", "r²SCAN+rVV10 relaxation in our DFT code, 18 runs (108 atoms): 126 to 822 s each on 16 vCPUs (AMD EPYC 9755, Intel Xeon 6975P-C, Intel Xeon Platinum 8488C).", "HSE06 single point in our DFT code (108 atoms): 14 s on one H200.", "HSE06 relaxation in our DFT code, 22 runs (108 atoms): 16 to 67 s each on one H100.", "r²SCAN+rVV10 search for a lower electronic state in our DFT code, 8 runs (108 atoms): 423 to 731 s each on 16 vCPUs (AMD EPYC 9755).", "HSE06 search for a lower electronic state in our DFT code, 8 runs (108 atoms): 45 to 133 s each on one H100.", "screened hybrid single point in our DFT code (108 atoms): 36 s on one H200.", "screened hybrid single point with a search for a lower electronic state in our DFT code, 4 runs (108 atoms): 74 to 173 s each on one H100.", "rev-vdW-DF2 single point in our DFT code (108 atoms): 47 s on 16 vCPUs (AMD EPYC).", "rev-vdW-DF2 relaxation with a search for a lower electronic state in our DFT code, 4 runs (108 atoms): 242 to 1,062 s each on 16 vCPUs (AMD EPYC 9755).", "r²SCAN+rVV10 spin–orbit single point in our DFT code (108 atoms): 14 s on one H200.", "r²SCAN+rVV10 spin–orbit single point with a search for a lower electronic state in our DFT code, 4 runs (108 atoms): 26 to 73 s each on one H100."]}